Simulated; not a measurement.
{"formula": "MnTaTe4", "space_group": "C2/m", "property": "electric field gradients and quadrupole couplings", "method": {"name": "r²SCAN+rVV10", "program": "dft", "known_error": "In our tests on 74 crystals, none a known magnet or with a U, 83 quadrupole couplings lay typically 10% from the measured ones, but small ones can be far off, and in four salts with nearly degenerate d orbitals Fe's Mössbauer splittings were mostly 1.6 to 3 times too large."}, "notes": ["The gradients are for atoms at rest. Vzz is the tensor's principal value of largest size. A coupling is the size of eQVzz/h, for the isotope's tabulated quadrupole moment Q (Stone, IAEA, INDC(NDS)-0833, 2021). A site's number counts its element's sites in the structure's order.", "Spin–orbit coupling is left out, which can move the gradients at and beside Ta and Te. In our tests it moved some heavy elements' by next to nothing, and Bi's in Bi₂Se₃ by over half.", "The gradients are those of the magnetic state, whose order, uneven filling of the orbitals or slight distortion can give a site a gradient or an asymmetry that the structure's symmetry forbids. Where it makes a site's atoms differ, the largest is given. An NQR line leaves out the hyperfine field of that order, which would split it.", "The remaining notes are on the crystal's structure and ground state.", "r²SCAN+rVV10 can give a metal moments that are too large, or that the real one lacks, and can choose the wrong order."], "caution": "Some of these results are doubtful; see the notes after them.", "structure": {"cell": {"a": 14.588, "b": 3.801, "c": 6.765, "beta": 117.16}, "sites": [["Mn", "2a", 0, 0, 0], ["Ta", "2d", 0, 0.5, 0.5], ["Te", "4i", 0.1292, 0, 0.7969], ["Te", "4i", 0.3735, 0, 0.7071]], "relaxed_in": "r²SCAN+rVV10", "starting_structure": "a calculated one from the Alexandria database"}, "values": {"sites": {"Mn": {"Vzz_1e21_V_per_m2": 2.07, "asymmetry": 0.7, "Vzz_axis": "at 78° to its shortest bond (to Te)", "isotope": "55Mn", "quadrupole_coupling_size_MHz": 16.5, "highest_NQR_line_MHz": 4.6}, "Ta": {"Vzz_1e21_V_per_m2": 13.5, "asymmetry": 0.73, "isotope": "181Ta", "quadrupole_coupling_size_MHz": 1036, "highest_NQR_line_MHz": 210}, "Te1": {"Vzz_1e21_V_per_m2": -13.6, "asymmetry": 0.98}, "Te2": {"Vzz_1e21_V_per_m2": -14.9, "asymmetry": 0.19}}}, "ground_state": {"method": "r²SCAN+rVV10", "program": "dft", "energy_above_hull_meV_per_atom": 40, "magnetic_order": "ferromagnetic"}, "notes_on_the_results": {"notes": ["By Löwdin's projections, Mn's d orbitals hold 5.49 electrons, and dxy + dx²−y² − (dxz + dyz)/2 − dz² is +0.01, with z along the axis of Vzz. These counts move charge from anions to cations, so they compare only between sites with like neighbours, and to about 0.03 electron. A positive imbalance makes Vzz more positive, but uneven p orbitals, which aren't counted, often outweigh it.", "At Ta, Te1 and Te2, a coarser mesh of k-points may change the gradient by up to a quarter, or by 0.04 × 10²¹ V/m² where it is small.", "Where the asymmetry is near 1, Vzz's sign and axis say little."]}, "run_times": {"this_property": ["r²SCAN+rVV10 single point with electric field gradients, 2 runs (6 atoms, spin-polarised): 71 s (1,296 k-points) and 3.9 min (2,916 k-points) on 16 vCPUs (Intel Xeon).", "r²SCAN+rVV10 single point (6 atoms, 512 k-points, spin-polarised): 41 s on 16 vCPUs (Intel Xeon).", "Together these used 93 vCPU-minutes."]}}